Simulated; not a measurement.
{"formula": "SrB2Se6", "space_group": "Cmc2_1", "property": "band gap under pressure", "method": {"name": "r²SCAN+rVV10, from cells of slightly less and more volume with the shape and atoms relaxed, at 0 K", "program": "dft", "known_error": "In our tests of r²SCAN on nine mostly stiff crystals without moments, the gap's dE/d ln V was on average 1.0 eV from the measured one and its dE/dP 7 meV per GPa, though a soft crystal's error per GPa can be many times that."}, "notes": ["The remaining notes are on the crystal's structure and ground state.", "The gap in r²SCAN+rVV10 is typically 20 to 30% too narrow, by our tests."], "caution": "The crystal's structure or ground state is in some doubt; see the notes after the results.", "values": {"gap_slope_with_pressure_meV_per_GPa": -131, "gap_slope_with_log_volume_eV": 3.41, "least_direct_gap_slope_with_log_volume_eV": 3.57, "hydrostatic_bulk_modulus_GPa": 26.1}, "structure": {"cell": {"a": 12.31, "b": 6.878, "c": 10.429}, "sites": [["Sr", "4a", 0, 0.2133, 0], ["B", "8b", 0.1074, 0.2818, 0.4418], ["Se", "4a", 0, 0.1561, 0.3109], ["Se", "4a", 0, 0.3477, 0.5905], ["Se", "8b", 0.1776, 0.4858, 0.8547], ["Se", "8b", 0.2071, 0.0924, 0.531]], "relaxed_in": "r²SCAN+rVV10", "starting_structure": "a guess, made by putting other elements into another crystal's structure, and relaxing or resizing it with learned potentials"}, "ground_state": {"method": "r²SCAN+rVV10", "program": "dft", "energy_above_hull_meV_per_atom": 17, "band_gap_eV": 2.0, "magnetic_order": "none"}, "notes_on_the_results": {"notes": ["With 2% less and more volume (steps of 0.02 in ln V), and the shape and atoms relaxed, the pressure changes by +0.56 and −0.49 GPa, which is a bulk modulus of 26.1 GPa. Each 1% of volume changes a by 0.28%, b by 0.13% and c by 0.59%.", "The r²SCAN+rVV10 gap changes by −69 meV when squeezed and by +67 meV when stretched, so dE/d ln V is 3.41 eV and dE/dP is −130.7 meV per GPa.", "The least direct gap changes by −73 meV when squeezed and by +70 meV when stretched, so its dE/d ln V is 3.57 eV and its dE/dP is −136.8 meV per GPa.", "The remaining notes are on the crystal's structure and ground state.", "Learned potentials relaxed some other structures of this formula and put them higher, and DFT didn't calculate them, so one may still be lower."]}, "run_times": {"this_property": ["r²SCAN+rVV10 relaxation in a fixed cell, 8 runs (18 atoms, 108 k-points): from 28 s (3 steps) to 69 s (7 steps) on 16 vCPUs, summing to 5.5 min.", "r²SCAN+rVV10 single point with band energies, 3 runs (18 atoms, 24 k-points, bands at 25 k-points): 11 to 13 s each on 16 vCPUs (AMD EPYC), summing to 37 s.", "Together these used 97 vCPU-minutes."]}}